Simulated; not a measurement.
{"formula": "Y2NiAu3", "space_group": "Pmm2", "property": "electric field gradients and quadrupole couplings", "method": {"name": "r²SCAN", "program": "our DFT code", "known_error": "These runs use's own PAW data, which differ from the ground state's."}, "notes": ["The gradients are for atoms at rest. Vzz is the tensor's principal value of largest size. A coupling is the size of eQVzz/h, for the isotope's tabulated quadrupole moment Q (Stone, IAEA, INDC(NDS)-0833, 2021). A site's number counts its element's sites in the structure's order.", "Spin–orbit coupling is left out, which can move the gradients at and beside Au. In our tests it moved some heavy elements' by next to nothing, and Bi's in Bi₂Se₃ by over half."], "caution": "Some of these results are doubtful; see the notes after them.", "values": {"sites": {"Y1": {"Vzz_1e21_V_per_m2": 3.27, "asymmetry": 0.36}, "Y2": {"Vzz_1e21_V_per_m2": 4.51, "asymmetry": 0.36}, "Ni": {"Vzz_1e21_V_per_m2": -4.55, "asymmetry": 0.92, "isotope": "61Ni", "quadrupole_coupling_size_MHz": 17.8, "highest_NQR_line_MHz": 10.1}, "Au1": {"Vzz_1e21_V_per_m2": 31.9, "asymmetry": 1.0, "isotope": "197Au", "quadrupole_coupling_size_MHz": 421, "highest_NQR_line_MHz": 243}, "Au2": {"Vzz_1e21_V_per_m2": 31.6, "asymmetry": 0.56, "Vzz_axis": "along a", "isotope": "197Au", "quadrupole_coupling_size_MHz": 417, "highest_NQR_line_MHz": 219}, "Au3": {"Vzz_1e21_V_per_m2": 30.9, "asymmetry": 0.73, "Vzz_axis": "along a", "isotope": "197Au", "quadrupole_coupling_size_MHz": 409, "highest_NQR_line_MHz": 221}}}, "structure": {"cell": {"a": 3.569, "b": 4.145, "c": 8.454}, "sites": [["Y", "1a", 0, 0, 0], ["Y", "1b", 0, 0.5, 0.4625], ["Ni", "1c", 0.5, 0, 0.327], ["Au", "1c", 0.5, 0, 0.6236], ["Au", "1d", 0.5, 0.5, 0.1598], ["Au", "1d", 0.5, 0.5, 0.8332]], "relaxed_in": "r²SCAN", "starting_structure": "a guess, made by putting other elements into a known structure and scaling its cell"}, "ground_state": {"method": "r²SCAN", "program": "our DFT code", "energy_above_hull_meV_per_atom": 114, "magnetic_order": "none"}, "notes_on_the_results": {"notes": ["By Löwdin's projections in our DFT code, Au1's d orbitals hold 9.66 electrons, and dxy + dx²−y² − (dxz + dyz)/2 − dz² is −0.04, with z along the axis of Vzz; Au2's d orbitals hold 9.62 electrons, and dxy + dx²−y² − (dxz + dyz)/2 − dz² is −0.03, with z along the axis of Vzz; Au3's d orbitals hold 9.67 electrons, and dxy + dx²−y² − (dxz + dyz)/2 − dz² is −0.02, with z along the axis of Vzz. These counts move charge from anions to cations, so they compare only between sites with like neighbours, and to about 0.03 electron. A positive imbalance makes Vzz more positive, but uneven p orbitals, which aren't counted, often outweigh it.", "The gradient at Au1, Au2 and Au3 is less sure than the known error says. Those of linear gold(I) were 11 to 38% too small, and those of square-planar gold(III) up to 1.9 mm/s off, most of all where the measured one is near zero.", "The gradient at Ni is less sure than the known error says. In our repeats of gradients over 0.3 × 10²¹ V/m² that passed our other checks, our DFT code's and VASP's sizes differed by over a quarter at 17 of 48 sites of Ni, against 4% of the sites of most other elements.", "At Y1, Y2 and Ni, a coarser mesh of k-points may change the gradient by up to a quarter, or by 0.04 × 10²¹ V/m² where it is small.", "Where the asymmetry is near 1, Vzz's sign and axis say little.", "The remaining notes are on the crystal's structure and ground state.", "The crystal's relaxation moved far from the starting structure."]}, "run_times": {"this_property": ["Our DFT code, r²SCAN single point with electric field gradients (6 atoms, 3,094 k-points): 81 s on 4 vCPUs (Intel Xeon).", "Our DFT code, r²SCAN single point with electric field gradients on a coarser k-mesh as a check (6 atoms, 1,430 k-points): 82 s on 4 vCPUs (Intel Xeon).", "Our DFT code, r²SCAN single point (6 atoms, 700 k-points): 49 s on 4 vCPUs (AMD EPYC).", "Together these used 14 vCPU-minutes."]}}